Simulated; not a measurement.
{"formula": "Zr3Co2In7", "space_group": "Cmmm", "property": "relaxed structure and formation energy", "method": {"name": "r²SCAN", "program": "dft", "known_error": "On magnetic metals in our tests, it missed measured formation enthalpies by 0.08 eV per atom and volumes by 2% on average. Its competing phases and elements may have used any of our builds. Put on one zero, their energies agreed within 0.13 meV per atom in nine of ten, but about one magnetic run in fifty ended in another state."}, "notes": ["A learned potential took the relaxation's first steps, and DFT finished it. No distortion of lower symmetry was looked for, except any that an order of spins or orbitals brings, so the crystal may be unstable against one.", "The hull is built from a list of measured and predicted phases of these elements, in the same method. Most of those were relaxed by a learned potential and then loosely by DFT, which in a few left the potential's cell as it was.", "In our tests the cohesive energies of 22 transition metals missed by 0.4 eV per atom on average, and a compound carries its elements' errors in proportion.", "The states at the Fermi level are averaged over about 0.1 eV.", "A label such as Zr1 counts that element's sites, in the structure's order.", "The formation energy is relative to ω-Zr (lower in r²SCAN than its usual form), ferromagnetic fcc Co (lower in r²SCAN than its usual form) and tetragonal In.", "Our list of phases has no other structure of this formula, so none was compared.", "r²SCAN puts the magnetic metals Cr, Fe and Co too low in energy beside many of their compounds, so one that has been made can seem unstable, most of all where that element is among its competing phases. In our tests, the formation energies of CoSb, Co₂P, Zr₂Co, HfCo₂, FeGe, FeSi and Cr₃Si lay about 0.1 to 0.2 eV per atom above measured ones, but those of Pt's alloys with Cr or Fe (CrPt₃, FePt, FePt₃ and Fe₃Pt) lay about as far below.", "r²SCAN can give a metal moments that are too large, or that the real one lacks, and can choose the wrong order."], "values": {"formation_energy_eV_per_atom": -0.202, "energy_above_hull_meV_per_atom": 122, "cohesive_energy_eV_per_atom": 3.81, "band_gap_eV": 0.0, "states_at_fermi_level_per_eV_per_atom": 0.48, "unenhanced_sommerfeld_coefficient_mJ_per_K2_per_mol_of_atoms": 1.12, "density_g_per_cm3": 7.92, "volume_Å3_per_atom": 20.89, "magnetic_order": "antiferromagnetic", "kind_of_order_is_decided_in_this_method": true, "net_moment_μB_per_formula_unit": 0.0, "dimensions_of_bonding": 3, "is_polar": false, "nearest_neighbours_Å": {"Co–In": 2.59, "Zr–Co": 2.67, "Zr–In": 3.02}, "neighbours": {"Zr1": "12 In (4 at 3.09, 4 at 3.14 and 4 at 3.23 Å) [cuboctahedron]", "Zr2": "2 Co at 2.67 Å (108° apart), 7 In (1 at 3.02, 4 at 3.09 and 2 at 3.27 Å) and 2 Zr at 3.37 Å", "Co": "6 In (2 at 2.59, 2 at 2.60 and 2 at 2.76 Å) and 2 Zr at 2.67 Å", "In1": "4 Zr at 3.09 Å and 8 In (4 at 3.17 and 4 at 3.21 Å) [cuboctahedron]", "In2": "2 Co at 2.76 Å, 3 In (1 at 3.03 and 2 at 3.22 Å) and 6 Zr (4 at 3.09 and 2 at 3.27 Å)", "In3": "2 Co at 2.59 Å (117° apart), 7 In (1 at 3.03, 4 at 3.09 and 2 at 3.21 Å) and 2 Zr at 3.23 Å", "In4": "2 Co at 2.60 Å (112° apart), 3 Zr (1 at 3.02 and 2 at 3.14 Å) and 6 In (4 at 3.09 and 2 at 3.17 Å)"}, "lowest_mixture_of_other_formulas": [{"formula": "ZrIn3", "space_group": "I4/mmm", "share_of_atoms": 0.667, "formation_energy_eV_per_atom": -0.335, "structure_is_from": "the Materials Project"}, {"formula": "Co2ZrIn", "space_group": "Fm-3m", "share_of_atoms": 0.333, "formation_energy_eV_per_atom": -0.304, "structure_is_from": "the Materials Project"}], "energy_above_that_mixture_meV_per_atom": 122}, "structure": {"cell": {"a": 4.402, "b": 26.321, "c": 4.326}, "sites": [["Zr", "2a", 0, 0, 0], ["Zr", "4j", 0, 0.2015, 0.5], ["Co", "4i", 0, 0.1417, 0], ["In", "2c", 0.5, 0, 0.5], ["In", "4i", 0, 0.2947, 0], ["In", "4i", 0, 0.41, 0], ["In", "4j", 0, 0.0867, 0.5]], "relaxed_in": "r²SCAN", "before_relaxation": {"source": "a calculated one from the Alexandria database", "space_group": "Cmmm", "cell": {"a": 4.433, "b": 26.491, "c": 4.333}, "sites": [["Zr", "2a", 0, 0, 0], ["Zr", "4j", 0, 0.2015, 0.5], ["Co", "4i", 0, 0.1424, 0], ["In", "2c", 0.5, 0, 0.5], ["In", "4i", 0, 0.2947, 0], ["In", "4i", 0, 0.4097, 0], ["In", "4j", 0, 0.0866, 0.5]]}}, "run_times": {"relaxation_and_ground_state": ["The learned potential PET-OMat, first guess at the structure, which DFT may not use (12 atoms): 8 s on 4 vCPUs (AMD EPYC).", "r²SCAN single point, 4 runs (12 atoms): from 17 s (243 k-points, light settings) to 34 s (336 k-points) on 4 vCPUs (Intel Xeon), summing to 1.7 min.", "r²SCAN single point, 19 runs (spin-polarised): from 15 s (12 atoms, 243 k-points, light settings) to 2.0 min (24 atoms, 192 k-points) on 16 vCPUs, summing to 12 min.", "r²SCAN relaxation, 3 runs (5 steps): from 20 s (12 atoms, 144 k-points) to 76 s (24 atoms, 96 k-points, spin-polarised) on 16 vCPUs (Intel Xeon), summing to 2.1 min.", "r²SCAN single point, 2 runs (spin-polarised, light settings): 1.8 min (24 atoms, 98 k-points) and 3.2 min (12 atoms, 243 k-points) on 16 vCPUs (Intel Xeon).", "r²SCAN single point with band energies (24 atoms, 192 k-points, bands at 108 k-points, spin-polarised): 3.4 min on 16 vCPUs (Intel Xeon).", "Together these used 6.2 vCPU-hours."]}}